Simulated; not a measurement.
{"formula": "LiTbTe2", "space_group": "P-3m1", "property": "refractive index and optical absorption", "method": {"name": "r²SCAN+rVV10 by independent particles, moved to HSE06's gap, without excitons, local fields, phonons or spin–orbit coupling", "program": "our DFT code", "known_error": "We have no test with 4f electrons held in the core, and in our tests on 54 other crystals with direct gaps over 1.2 eV, it missed the refractive index measured below the gap by 3% on average."}, "notes": ["If p, d or f levels of Te form a band edge, spin–orbit coupling mixes them, which can shrink the spread between polarisations. The 4f electrons of Tb are held in the core, so every transition from or to them is missing, and the real crystal can absorb light below these onsets.", "The onsets share the error of HSE06's gap. In our tests on six semiconductors with 4f electrons in the core, HSE06's gap was narrower than the measured one, mostly an edge of absorption, by 0.35 eV on average and by up to 0.6.", "The remaining notes are on the crystal's structure and ground state.", "Tb is calculated as trivalent, with its 4f electrons held in the core, so their moment and levels are left out. Its PAW file is pslibrary's, regenerated with an added f projector that was set by agreement with VASP.", "Without spin–orbit coupling, a narrow gap in r²SCAN+rVV10 of a compound of Sb, Te, Hg or Tl can be too wide as well as too narrow.", "With spin–orbit coupling a gap in r²SCAN+rVV10 is usually too narrow, so it needn't be nearer the real one than the gap without.", "The ground state's values with spin–orbit coupling are our DFT code's without it, plus the changes that VASP finds in r²SCAN, since our DFT code can't add it with our PAW files that hold 4f electrons in the core."], "caution": "Some of these results are doubtful; see the notes after them.", "structure": {"cell": {"a": 4.287, "c": 7.123}, "sites": [["Li", "1a", 0, 0, 0], ["Tb", "1b", 0, 0, 0.5], ["Te", "2d", "1/3", "2/3", 0.2428]], "relaxed_in": "r²SCAN+rVV10", "starting_structure": "a calculated one from the Alexandria database"}, "values": {"refractive_index_at_long_wavelengths": 2.85, "electronic_permittivity": 8.1, "refractive_index_at_589_nm": 3.43, "refractive_index_at_589_nm_by_polarisation": {"across c": 3.53, "along c": 3.22}, "birefringence_at_long_wavelengths": 0.116, "birefringence_at_589_nm": 0.311, "abbe_number": null, "onset_of_direct_absorption_at_1_per_μm_eV": 2.3, "onset_above_band_gap_eV": 0.84, "onset_of_direct_absorption_at_10_per_μm_eV": 2.46, "direct_absorption_at_589_nm_per_μm": 0, "efficiency_of_an_ideal_solar_cell_0.5_μm_thick_by_direct_absorption_percent": 9.2}, "ground_state": {"method": "r²SCAN+rVV10", "program": "our DFT code", "energy_above_hull_meV_per_atom": 0, "magnetic_order_without_4f_moments": "none"}, "notes_on_the_results": {"notes": ["Every transition is moved up by 0.38 eV, which makes the least direct gap 2.30 eV, as in HSE06. The band gap in HSE06 is 1.46 eV, and without phonons nothing is absorbed between the two.", "The transition across r²SCAN+rVV10's least direct gap, at L, is allowed: its Kane energy 2|p|²/m is 1.93 eV, as a mean over polarisations (2.9 across c and 0.00 along c).", "Some polarisation reaches 1 per μm at 2.30 eV, and at 2.43 eV all of them do, a spread of 0.13 eV. By axis, it is first reached at 2.30 eV across c and 2.43 eV along c.", "Up to 9 eV, the mean ε₂, smoothed by 0.1 eV, has peaks of 14 at 3.0 eV, 11 at 5.6 eV and 7.8 at 7.2 eV.", "The mean index rises by 0.9090 from 656 to 486 nm, for an Abbe number of 2.7, which doesn't count, since the crystal absorbs at or near those wavelengths.", "Sunlight (AM1.5G) offers 30.6 mA/cm² above the band gap of 1.46 eV, of which a film 500 nm thick on a mirror, with no reflection at its front, absorbs 8.9 by direct transitions. With only the radiative loss of a perfect absorber with that gap, a film's efficiency would be 9.2%. With so indirect a gap a real film also absorbs with a phonon's help, as silicon does, and could be far more efficient.", "Spin–orbit coupling, which is left out, narrows the least direct gap by an estimated 0.22 eV, and may move the onsets by as much. The absorption at 589 nm could then be much stronger. A solar cell's efficiency could be far from this one.", "The remaining notes are on the crystal's structure and ground state.", "The ground state's band edges weren't searched for again with spin–orbit coupling, so its gap with that may be too wide."]}, "run_times": {"this_property": ["Our DFT code, HSE06 single point with band energies (4 atoms, 196 k-points, bands at 2 k-points): 55 s on 16 vCPUs (Intel Xeon).", "Our DFT code, r²SCAN+rVV10 single point with independent-particle optics (4 atoms, 196 k-points, 49 bands, k·p interpolation between the k-points): 43 s on 4 vCPUs (Intel Xeon).", "Our DFT code, r²SCAN+rVV10 single point with independent-particle optics (4 atoms, 196 k-points, 1 k-point for the optics, 14 empty bands): 14 s on 4 vCPUs (Intel Xeon).", "Together these used 18 vCPU-minutes."]}}